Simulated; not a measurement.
{"formula": "CdZnO2", "space_group": "P-4m2", "property": "effective masses", "method": {"name": "r²SCAN without spin–orbit coupling or phonons, as the bare bands' conductivity masses, averaged over each edge's carriers at 300 K", "program": "The DFT code and BoltzTraP2 26.3.1"}, "notes": ["A carrier's mass is the harmonic mean over directions.", "The distance to the next band is the least at one k-point, among the states within 0.1 eV of the edge.", "A density-of-states mass gives the effective density of states at 300 K, and can lie under the conductivity mass where a band isn't parabolic.", "The remaining notes are on the crystal's structure and ground state.", "The gap of an oxide of Zn, Cd, In or tetravalent Sn in r²SCAN is often half the real one."], "caution": "Some of these results are doubtful; see the notes after them.", "values": {"electron_mass_mₑ": 0.11, "electron_masses_by_direction_mₑ": {"in the ab plane": 0.1, "along c": 0.13}, "electron_density_of_states_mass_mₑ": 0.099, "effective_density_of_conduction_states_at_300_K_per_cm3": 7.8e+17, "conduction_bottom_at": "Γ", "distance_to_the_next_conduction_band_eV": "over 5", "hole_mass_mₑ": 1.4, "hole_masses_by_direction_mₑ": {"in the ab plane": 1.3, "along c": 1.5}, "hole_density_of_states_mass_mₑ": 2.5, "effective_density_of_valence_states_at_300_K_per_cm3": 1e+20, "valence_top_at": "Γ", "distance_to_the_next_valence_band_eV": 0.0}, "structure": {"cell": {"a": 3.363, "c": 4.9}, "sites": [["Cd", "1a", 0, 0, 0], ["Zn", "1c", 0.5, 0.5, 0.5], ["O", "2g", 0, 0.5, 0.2851]], "relaxed_in": "r²SCAN", "starting_structure": "a calculated one from the Alexandria database"}, "ground_state": {"method": "r²SCAN", "program": "dft", "energy_above_hull_meV_per_atom": 74, "magnetic_order": "none"}, "notes_on_the_results": {"notes": ["Electrons, whose edge lies at Γ: 0.10 mₑ in the ab plane and 0.13 along c, with a harmonic mean of 0.11. Their density-of-states mass, with all bands and valleys, is 0.099 mₑ. At the edge's own wavevector, the next band lies 5.30 eV higher. Among the states within 0.1 eV of the edge, that vertical distance falls to about 5.17 eV.", "Two bands meet at the valence top.", "The gap of these bands, 0.37 eV, is well under HSE06's with spin–orbit coupling, 1.43, so a light band's mass is probably too light.", "The remaining notes are on the crystal's structure and ground state.", "Another structure of this formula, one from Alexandria in space group Pna2_1, lies 33 meV per atom below the crystal."], "on_the_method": {"known_error": "These bands' gap is far from HSE06's, which our tests don't cover, and a light band's mass can then be off by a factor of two or more."}}, "run_times": {"this_property": ["r²SCAN single point with band energies, 6 runs (4 atoms, 392 k-points): from 6 s (bands at 50 k-points) to 12 s (bands at 320 k-points) on 4 vCPUs, summing to 51 s.", "BoltzTraP2, band interpolation and Boltzmann transport (4 atoms, 4 bands, 535 irreducible k-points): 32 s on 4 vCPUs (Intel Xeon).", "Together these used 5.5 vCPU-minutes."]}}